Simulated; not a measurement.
{"formula": "Si3N4", "space_group": "P6_3/m", "property": "point defect", "of": {"defect": "interstitial Na"}, "method": {"name": "r²SCAN supercell at one k-point, searched from several starting structures in PBEsol, corrected for its size, and set against HSE06's band edges, with the energies of the states that are stable or nearly so from a larger supercell of 168 atoms", "program": "VASP 6.6.1, with our DFT code for the band edges and the permittivity, and pydefect 0.10.1 for the correction", "known_error": "This sort of defect wasn't checked systematically, but donors' levels deeper than 0.1 eV were 0.4 eV from measured ones on average, and anion vacancies' 0.6 eV; formation energies were 0.5 eV off for Schottky and Frenkel pairs, nearly all in halides, and a like calculation of neutral oxygen vacancies was 0.8 eV off; those tests had no larger supercell."}, "notes": ["Charges from +1 to −1 were calculated, in a supercell of 84 atoms whose images lie 9.6 Å apart. There, at one mean-value k-point, away from Γ, VASP relaxed seven defect structures with PBEsol, and then, with r²SCAN, the best at each charge that the defect held. A relaxation stops, often at its first step in the second functional, once it is predicted to gain under 4 meV more in the first or 8 meV in the second, and that gain is counted. One that runs out of steps may have up to 50 meV left. The size correction (after Kumagai and Oba) uses a static permittivity of 7.7.", "Only its likeliest places were calculated, so a lower one may have been missed. Only the nearest neighbours are listed, so longer bonds may be left out. HSE06 often makes so wide a gap too narrow, by a few tenths of an eV or, in the widest, by over 2 eV, so levels may lie further from one edge or both than is given, and one just inside the true gap may be missed. The edges' error also passes into the formation energies of charged states, and of those with a shallow or localised carrier.", "The remaining notes are on the crystal's structure and ground state.", "The gap in r²SCAN is typically 20 to 30% too narrow, by our tests."], "caution": "Some of these results are doubtful; see the notes after them.", "structure": {"cell": {"a": 7.606, "c": 2.906}, "sites": [["Si", "6h", 0.1755, 0.4061, 0.25], ["N", "2c", "1/3", "2/3", 0.25], ["N", "6h", 0.3303, 0.2991, 0.25]], "relaxed_in": "r²SCAN", "starting_structure": "a measured one from the Crystallography Open Database"}, "values": {"host_band_gap_eV": 5.77, "stable_charges": [1, 0], "further_charges_may_be_stable": true, "transition_levels": [{"charges": "+1/0", "above_valence_band_eV": null, "below_conduction_band_eV": null}], "formation_energy_with_fermi_level_at_valence_band_top_eV": {"+1": -2.12, "0": null}, "formation_energy_with_fermi_level_in_mid_gap_eV": 0.76, "growth_for_these_energies": {"favours_the_defect": "most", "chemical_potentials_from_elements_at_0_K_eV": {"Na": -0.57}, "in_equilibrium_with": ["elemental Si", "solid NaSi₂N₃ from the Materials Project"]}}, "ground_state": {"method": "r²SCAN", "program": "our DFT code", "energy_above_hull_meV_per_atom": 0, "magnetic_order": "none"}, "notes_on_the_results": {"notes": ["Aligned by the mean electrostatic potential, HSE06's valence-band top lies 0.68 eV below r²SCAN's, and its conduction-band bottom 0.11 eV above r²SCAN's, whose gap is 4.98 eV with the supercell's settings. Unless it is said below, a deep level stays put while those edges move, so its depth changes by that edge's shift.", "With r²SCAN, VASP also relaxed the states that are stable or nearly so in a larger supercell, of 168 atoms whose images lie 13.2 Å apart, and corrected them likewise. That changed their energies by +0.01 eV at +1. The results include those changes, while the structures and any other state's energy are the first cell's. Counting from the valence-band top, the first cell alone gave (+1/0) not settled.", "The level (+1/0) isn't settled: at a charge of 0, the search for a trapped electron found only one that has at most a quarter of its orbital on any one atom, and whose depth this method can't give. Such a carrier can still be a small polaron that one atom shares with its neighbours. By r²SCAN or r²SCAN+rVV10, with the self-interaction taken out, most that we examined had over two thirds of their orbital on seven atoms. It isn't known whether the defect can turn negative.", "At a charge of +1, it has 6 N at 2.48 Å and 6 Si at 2.83 Å.", "From its element at 0 K, whatever else that would form, it costs 0.57 eV less.", "These further numbers aren't settled. A state at a charge of 0 isn't counted, since a carrier might trap itself more deeply. If it is counted, then by r²SCAN's own states, at +1, 0 and −1, (+1/0) lies 4.52 eV inside the conduction band. A level so far inside a band says little of the defect, since one of its two states is then far from the lowest at its charge. At a charge of 0 the search for a trapped electron found one that is bound by 0.86 eV, but only 16% of it lies on its leading atom. The distortion that traps the electron costs 2.05 eV, so that its light would peak at 2.87 eV.", "These numbers aren't settled, and are only for information. With the Fermi level at the valence-band top, the formation energy came out at 3.54 eV or less at a charge of 0. A bound isn't a run's energy, but that of the next charge with a weakly bound carrier added.", "With the Fermi level at the valence-band top, the formation energy is 12.55 eV at a charge of −1. By these runs that charge is never stable, and in a larger cell the defect may not keep it.", "N₂ is taken as no richer than at 1000 K and 1 bar, and all else is at 0 K. With the Fermi level less than 2.12 eV above the valence-band top its energy is below zero, so it would form until it had pushed the Fermi level back.", "The functionals r²SCAN and HSE06 agree that this defect can turn positive (a donor level), and that it is stable at a charge of +1 and 0. A level counts here however deep it is, and needn't dope the crystal. Further charges may be stable in each. No level has a value in two of them. These results aren't independent: the hybrid starts from r²SCAN's structures and spins and tries no other charge, and r²SCAN takes HSE06's band edges. The defect wasn't calculated in DD-RSH-CAM.", "Across a series of dopants between the atoms in this crystal, r²SCAN, HSE06 and DD-RSH-CAM mostly agree on the trend of the levels that all three give as values. Among 9 dopants, 57 pairs of those levels have the same charges and lie at least 5% of the gap apart in some functional, and all three put 56 of these pairs in the same order. That leaves out any level that one of them doesn't settle, on which they may agree less. On whether a dopant can turn positive, negative, both or neither anywhere in the gap, they agree for 9 of the 9 whose stable charges all three give."]}, "run_times": {"this_property": ["Our DFT code, r²SCAN single point (14 atoms, 72 k-points): 5 s on 4 vCPUs (AMD EPYC).", "Our DFT code, HSE06 single point with band energies (14 atoms, 63 k-points, bands at 6 k-points): 34 s on 16 vCPUs (AMD EPYC).", "Our DFT code, r²SCAN single point with band energies (14 atoms, 160 k-points, bands at 4 k-points): 6 s on 4 vCPUs (AMD EPYC).", "Our DFT code, r²SCAN DFPT Γ-point phonons, permittivity and Born charges with their ground state (14 atoms, 72 k-points, further k-points of its own for the field's response): 18 s on 16 vCPUs (AMD EPYC).", "pydefect, finite-size charge corrections, 12 runs: 2 to 3 s each on 4 vCPUs (Intel Xeon), summing to 27 s.", "Its runs, timed or not, include those on the perfect crystal, and any on an element, but not those behind its hull of competing phases."]}}